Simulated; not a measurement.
{"film": "amorphous InGaZnO₄", "defect": "one added H", "method": "Plane-wave PAW DFT in VASP 6.6.1, with the potentials In_d, Ga_d_GW, Zn, O and H, at 450 eV, in a periodic amorphous cell of about 72 metal atoms, made self-consistent at the one k-point (¼, ¼, ¼). Each run begins with a rough one in PBEsol, which in a charged cell gives a BRMIX warning, as it starts from neutral atoms. Every run is a single point at a structure that r²SCAN relaxed in our DFT code, in a cell that a learned potential had quenched. A defect's structure is a minimum from a search about one site. It needn't be the lowest there, nor its charge the stable one. The cell has one defect for about 100 O, and a uniform background cancels any charge. Its O are matched to the perfect film's by the least movement, which also names any vacant site, and a distance from the defect is from the nearest of that site and its H. r²SCAN and LAK are meta-GGAs, and HSE06 is a screened hybrid. A shift is a core electron's binding energy, as XPS sees it, less its element's mean in the perfect cell. An initial-state shift has no hole, and is that of the depth of r²SCAN's 1s level, for the metals too. A shift with the hole comes from the cost in total energy of taking an electron from one atom's O 1s, In 3d, Ga 2p or Zn 2p shell and out of the cell, while the valence electrons relax, without spin, and the atoms and the other core electrons are held. That cost less the 1s level's depth is set against its mean over eight O, or two atoms of that metal, drawn at random from the perfect cell, and the difference is added to the initial-state shift. A defect's cell is aligned with the perfect one on the levels of the half of the atoms that lie furthest from the defect. The atoms described are any hydroxyl's O, the nearest metal to any H on metal and, where electrons are trapped, the nearby metal or pair of metals whose spheres gain most s electrons in r²SCAN. Beside an H, those must also match the metals that hold the electrons in our DFT code. If that leaves no O or no metal, the most changed one is added, which is that within 4 Å whose 1s level the defect moves most, up or down. In, Ga and Zn count as bonded to O within 2.65, 2.35 and 2.5 Å, and to H within 2.45, 2.2 and 2.25, and H to O within 1.3.", "film's_making": "The film is modelled by 8 cubic, periodic and stoichiometric cells of 168 atoms, with no surface and no hydrogen of their own. A learned potential cooled each from a melt, at 10 K/ps from 1,900 to 700 K, at no pressure. r²SCAN relaxed the cells to zero pressure, though a cube keeps a shear stress of about 1 GPa, and aged them: it put a vacancy (neutral, and +2) or a proton at each O, or a hydride beside each metal atom, relaxed, undid that and relaxed again, and kept any form that was over 0.04 eV lower with no O–O or metal–metal bond. A wider search can still find lower ones. A sputtered or ALD film isn't made so, and its structure may differ.", "known_errors": "An initial-state shift can have the wrong sign beside a defect: in our first 450 or so defects, r²SCAN's hole added 0.4 to 1.0 eV at a hydroxyl, and took 0.3 to 1.0 eV from a metal with trapped electrons, 0.2 ± 0.1 from a hydride's metal and 0.1 ± 0.2 from an O beside a vacancy. Beside a charged defect that was alone, with no free carriers, the shifts would be roughly 0.2 eV higher for each positive charge and lower for each negative one, which can be 100% of them, and that isn't added. The few drawn atoms leave the zero of the shifts with a hole unsure by about 0.04 eV, or 8% of a shift of 0.5 eV. In five defects' cells, a cutoff of 600 eV or four k-points moved r²SCAN's shifts by at most 0.01 eV, or 2% of their mean size. Between gases, such shifts were within about 5% of those of PySCF with all electrons, though each metal had only two or three gases. No larger cell was tried, and no second code has repeated a film.", "lab_check": "Against hydroxyls' measured O 1s shifts in eight crystalline hydroxides and oxyhydroxides, r²SCAN's were 14% (0.16 eV) off on average, mostly too small, which passes our bar of 25%. LAK's and HSE06's were 12% off. In amorphous InGaZnO₄, ZnGa₂O₄ and ZnAl₂O₄, seven separations of O 1s from a metal's line, less the same in that metal's own oxide, were 92% (0.23 eV) off in r²SCAN, which misses that bar, though the sources themselves scatter by 0.1 to 0.3 eV. The shifts of metal–metal bonds in GaSe and InSe had the right sign and were 33% too small, but are too few for a test. No shift at a vacancy or a hydride was checked.", "series": "XPS shifts: added H atoms in amorphous InGaZnO₄", "cell": {"name": "cell 3, site 145", "atoms_with_no_defect": "In24 Ga24 Zn24 O96", "side_Å": 12.92, "film's_density_g/cm³": 5.84}, "charge": "+1", "hydrogen_is": "a hydroxyl", "atoms_within_4_Å_of_the_defect_or_described_below,_by_their_numbers_in_this_cell,_xyz_in_Å": "H 168: 0.00 0.00 0.00; O 145: -0.66 0.28 0.67; O 90: 1.81 0.62 -1.18; O 106: 1.11 -1.95 -0.60; Ga 32: 0.38 1.21 2.01; Ga 44: -1.80 -1.20 1.22; Zn 64: -0.58 -2.06 -1.68; O 159: -0.23 -2.15 2.02; O 144: 2.18 1.13 1.72; Ga 45: 0.89 0.99 -2.71; Ga 34: 2.69 -1.11 -1.16; O 104: -1.77 -2.61 -0.04; O 142: 0.08 -0.65 -3.14; Ga 29: 1.15 -2.87 0.98; O 132: -2.52 -0.83 -1.99; O 122: -0.03 2.96 1.58; O 80: -0.06 2.52 -2.27; Zn 68: -1.93 2.78 0.63; O 83: -0.41 0.76 3.60; In 20: 3.25 1.86 -0.31; O 78: -3.68 -0.76 0.43; Zn 69: 3.38 -0.49 1.84; O 134: -2.67 1.89 2.16; O 164: -2.99 2.40 -0.99", "atoms": [{"line": "O 1s of atom 145", "is": "a hydroxyl's O", "neighbours_(and_how_many_O_each_metal_has)": "Ga at 1.93 Å (4 O), Ga at 1.95 Å (5 O); H at 0.978 Å", "from_the_defect_Å": 0.98, "in_the_perfect_film": "Ga at 1.85 Å (5 O), Ga at 1.86 Å (4 O), Zn at 2.11 Å (5 O)", "moved_from_there_Å": 0.29, "initial-state_shift_in_r²SCAN_eV": 1.47, "of_which_the_change_from_the_perfect_film_eV": 1.74, "shift_with_the_hole_eV": {"r²SCAN": 2.29, "LAK": 2.44, "HSE06": 2.34}}, {"line": "Ga 2p of atom 44", "is": "the most changed metal within 4 Å", "neighbours": "O at 1.88, 1.89, 1.95, 1.99 and 2.09 Å; nearest metal Zn at 3.08 Å", "from_the_defect_Å": 2.48, "in_the_perfect_film": "O at 1.85, 1.91, 1.91, 2.05 and 2.12 Å; nearest metal Ga at 3.12 Å", "moved_from_there_Å": 0.13, "initial-state_shift_in_r²SCAN_eV": 0.42, "of_which_the_change_from_the_perfect_film_eV": 0.46, "shift_with_the_hole_eV": {"r²SCAN": 0.42, "LAK": 0.47, "HSE06": 0.44}}], "other_atoms_within_4_Å": {"columns": "the atom (and its neighbours), its distance from the defect in Å, its initial-state shift in r²SCAN, and the change in that from the perfect film, in eV", "rows": ["O 90 (InGa2) 2.25 -0.20 -0.08", "O 106 (Ga2Zn) 2.32 0.08 -0.05", "Ga 32 (4 O) 2.38 0.35 0.45", "Zn 64 (5 O) 2.72 0.12 0.11", "O 159 (Ga3) 2.96 0.16 0.03", "O 144 (In2GaZn) 2.99 0.17 0.10", "Ga 45 (4 O) 3.02 -0.12 -0.06", "Ga 34 (5 O, was 4 O) 3.13 0.06 -0.08", "O 104 (InGaZn2) 3.16 0.06 0.10", "O 142 (InGaZn2) 3.21 -0.01 -0.05", "Ga 29 (4 O) 3.24 0.41 0.02", "O 132 (In2Zn2) 3.32 -0.54 -0.03", "O 122 (InGaZn2) 3.36 0.48 0.45", "O 80 (GaZn2) 3.39 0.38 0.01", "Zn 68 (4 O, was 5 O) 3.45 0.33 0.28", "O 83 (Ga2Zn) 3.70 0.30 0.23", "In 20 (6 O) 3.76 -0.04 -0.10", "O 78 (In3Ga) 3.78 0.06 0.14", "Zn 69 (4 O) 3.88 0.06 0.00", "O 134 (Ga2Zn, was InGa2Zn) 3.92 -0.27 -0.20", "O 164 (InGaZn2) 3.96 0.84 0.05"]}, "initial-state_shifts_in_r²SCAN_of_the_cell's_95_O_other_than_a_hydroxyl's": {"mean_change_from_the_perfect_film_of_the_13_within_4_Å_eV": 0.05, "greatest_eV": {"here": 1.1, "at_the_same_sites_in_the_perfect_film": 1.0}, "number_over_+0.8_eV": {"here": 4, "at_the_same_sites_in_the_perfect_film": 2}}, "rough_addition_to_the_shifts_beside_the_defect_if_it_were_alone,_with_no_background_or_free_carriers,_as_a_point_charge_in_the_film's_calculated_static_permittivity_eV": 0.2, "mean_seconds_for_one_hole_on_16_vCPUs,_with_the_last_two_starting_from_r²SCAN's_orbitals": {"the start in PBEsol": 271, "r²SCAN": 456, "LAK": 470, "HSE06": 2858}, "run_times": ["r²SCAN ground state, with core levels and field gradients, in VASP, 2 runs (168 to 169 atoms): 440 to 847 s each on 16 vCPUs (AMD EPYC, Intel Xeon).", "single points with a core hole in r²SCAN, then LAK, then HSE06, in VASP, 2 runs (169 atoms): 3,731 to 4,381 s each on 16 vCPUs (AMD EPYC).", "LAK ground state, with core levels and field gradients, in VASP (169 atoms): 783 s on 16 vCPUs (AMD EPYC).", "HSE06 ground state, with core levels and field gradients, in VASP (169 atoms): 4,596 s on 16 vCPUs (Intel Xeon)."]}